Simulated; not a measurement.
{"formula": "RbAg2PS4", "space_group": "I-42m", "property": "refractive index and optical absorption", "method": {"name": "r²SCAN by independent particles, moved to HSE06's gap, without excitons, local fields, phonons or spin–orbit coupling", "program": "dft", "known_error": "In our tests on 54 crystals with direct gaps over 1.2 eV, it missed the refractive index measured below the gap by 3% on average, while Abbe numbers were about a quarter too high, and absorption near the edge was often only half the measured."}, "notes": ["Local fields, which are strong in a molecule or a molecular ion, would lower the index most along its bonds, and can halve the birefringence.", "The onsets share the error of HSE06's gap. In our tests on 80 compounds of Cu or Ag, HSE06 missed the measured gap by 0.35 eV on average, and was usually too narrow.", "Coordinates of k are in the reciprocal axes of the conventional cell.", "The remaining notes are on the crystal's structure and ground state.", "r²SCAN puts Cu's and Ag's filled d levels too high, so such a compound's gap is typically 0.6 to 1.1 eV too narrow, and can close."], "caution": "Some of these results are doubtful; see the notes after them.", "values": {"refractive_index_at_long_wavelengths": 2.29, "electronic_permittivity": 5.22, "refractive_index_at_589_nm": 2.4, "refractive_index_at_589_nm_by_polarisation": {"across c": 2.45, "along c": 2.31}, "birefringence_at_long_wavelengths": 0.124, "birefringence_at_589_nm": 0.136, "abbe_number": null, "onset_of_direct_absorption_at_1_per_μm_eV": 3.42, "onset_above_band_gap_eV": 1.13, "onset_of_direct_absorption_at_10_per_μm_eV": 3.82, "direct_absorption_at_589_nm_per_μm": 0, "efficiency_of_an_ideal_solar_cell_0.5_μm_thick_by_direct_absorption_percent": 1.2}, "structure": {"cell": {"a": 6.675, "c": 8.385}, "sites": [["Rb", "2a", 0, 0, 0], ["Ag", "4d", 0, 0.5, 0.25], ["P", "2b", 0, 0, 0.5], ["S", "8i", 0.1794, 0.1794, 0.361]], "relaxed_in": "r²SCAN", "starting_structure": "a calculated one, made by putting other elements into a structure from the Materials Project or the Crystallography Open Database and relaxing it with the learned potential PET-OMat"}, "ground_state": {"method": "r²SCAN", "program": "dft", "energy_above_hull_meV_per_atom": 0, "magnetic_order": "none"}, "notes_on_the_results": {"notes": ["Every transition is moved up by 0.73 eV, which makes the least direct gap 2.90 eV, as in HSE06. The band gap in HSE06 is 2.29 eV, and without phonons nothing is absorbed between the two.", "The transition across r²SCAN's least direct gap, at the zone-boundary point k = (0, 0, 1), is forbidden or nearly so: its Kane energy 2|p|²/m is under 0.01 eV. The first transition at that point whose mean Kane energy is 1 eV or more lies 1.42 eV higher.", "Direct absorption that is under 1 per μm, but can still matter in a thick piece, begins at the least direct gap of 2.90 eV.", "Some polarisation reaches 1 per μm at 3.34 eV, and at 3.53 eV all of them do, a spread of 0.19 eV. By axis, it is first reached at 3.53 eV across c and 3.34 eV along c.", "Up to 10 eV, the mean ε₂, smoothed by 0.1 eV, has peaks of 5.4 at 5.0 eV, 6.3 at 6.1 eV and 6.2 at 9.3 eV.", "The mean index rises by 0.0987 from 656 to 486 nm, for an Abbe number of 14.2, which doesn't count, since with phonons the crystal would absorb some of that light across its indirect gap.", "Sunlight (AM1.5G) offers 9.1 mA/cm² above the band gap of 2.29 eV, of which a film 500 nm thick on a mirror, with no reflection at its front, absorbs 0.7 by direct transitions. With only the radiative loss of a perfect absorber with that gap, a film's efficiency would be 1.2%. With so indirect a gap a real film also absorbs with a phonon's help, as silicon does, and could be far more efficient."]}, "run_times": {"this_property": ["HSE06 single point with band energies (8 atoms, 75 k-points, bands at 4 k-points): 18 s on 16 vCPUs (Intel Xeon).", "r²SCAN single point with independent-particle optics (8 atoms, 5×5×5 k-mesh, 74 bands, k·p interpolation between the k-points): 42 s on 4 vCPUs (Intel Xeon).", "r²SCAN single point with independent-particle optics (8 atoms, 5×5×5 k-mesh, 1 k-point for the optics, 15 empty bands): 16 s on 4 vCPUs (Intel Xeon).", "Together these used 8.7 vCPU-minutes."]}}